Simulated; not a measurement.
{"formula": "Ru2FeSi", "space_group": "Fm-3m", "property": "surface energy and work function", "of": {"face": "(1 0 0)", "terminations": ["2 Ru, with FeSi at 1.47 Å beneath it as cut", "FeSi, with 2 Ru at 1.47 Å beneath it as cut"]}, "method": {"name": "r²SCAN on a slab", "program": "dft", "known_error": "In our r²SCAN tests on four faces of Fe and Ni, work functions were 0.25 to 1.0 eV too low, and Fe's mean surface energy matched measurement; other magnets' are untested."}, "notes": ["Those differ slightly, which adds to the error of any difference between the runs, and can by itself fail a check.", "The slab was started in the crystal's magnetic order, and no other was tried at the face.", "The surface stress is rough: in our test on one face of a metal, it went from 0.8 to 1.9 N/m with the mesh and the thickness.", "The moments are sizes, for each element's outermost atoms, however deep those lie. Each is within a sphere whose radius is about 0.4 of its atom's shortest bond, so a change in that bond at the face changes the value by that alone.", "The cut breaks 23.2 Ru–Fe (2.54 Å), 23.2 Ru–Si (2.54 Å), 11.6 Fe–Si (2.94 Å) and 11.6 Ru–Ru (2.94 Å) bonds per nm², for the two new faces together.", "The slab's two sides differ, so its energy and stress are their means, and any pair of numbers is in the order of the terminations.", "The slab is bare and stoichiometric. A learned potential (PET-OMat) chose its cut and starting positions, from which r²SCAN relaxed it, with its middle held. A reconstruction may have been missed, and no other thickness was tried.", "The remaining notes are on the crystal's structure and ground state.", "r²SCAN can give a metal moments that are too large, or that the real one lacks, and can choose the wrong order."], "values": {"mean_surface_energy_J_per_m2": 3.01, "work_function_eV": [4.25, 3.47], "mean_tensile_surface_stress_averaged_over_directions_N_per_m": 2.7, "outer_atoms_move_out_from_slab_middle_A": [{"Ru": -0.15}, {"Fe": 0.07, "Si": -0.17}], "moment_within_spheres_of_topmost_atoms_μB": [{"Ru": 0.05, "Fe": 2.89}, {"Ru": 0.55, "Fe": 3.34}], "their_moment_within_spheres_in_the_crystal_μB": [{"Ru": 0.44, "Fe": 3.21}, {"Ru": 0.44, "Fe": 3.21}]}, "structure": {"cell": {"a": 5.872}, "sites": [["Ru", "8c", 0.25, 0.25, 0.25], ["Fe", "4a", 0, 0, 0], ["Si", "4b", 0.5, 0.5, 0.5]], "relaxed_in": "r²SCAN", "starting_structure": "a calculated one from the Materials Project", "slab": {"atoms": 16, "thickness_A": 11.7, "surface_cell": {"a": 4.15, "b": 4.15, "gamma": 90.0}}}, "ground_state": {"method": "r²SCAN", "program": "dft", "energy_above_hull_meV_per_atom": 0, "magnetic_order": "ferromagnetic"}, "run_times": {"this_property": ["The learned potential PET-OMat, first guess at the structure, which DFT may not use (4 atoms): 8 s on 4 vCPUs (AMD EPYC).", "The learned potential PET-OMat, screening and relaxations of candidate slabs, 3 runs (at most 96 atoms): from 16 s (1 face) to 38 s (7 faces) on 16 vCPUs (Intel Xeon), summing to 78 s.", "r²SCAN relaxation in a fixed cell, 4 runs (spin-polarised, cell with vacuum): from 21 s (16 atoms, 81 k-points, 5 steps) to 89 s (32 atoms, 54 k-points, 5 steps) on 16 vCPUs (AMD EPYC), summing to 2.9 min.", "r²SCAN single point (20 atoms, 140 k-points, spin-polarised, cell with vacuum): 2.0 min on 16 vCPUs (AMD EPYC).", "r²SCAN single point, 3 runs (4 atoms, spin-polarised): from 59 s (3,920 k-points) to 2.1 min (4,480 k-points) on 4 vCPUs (AMD EPYC), summing to 4.2 min.", "r²SCAN single point, 4 runs (spin-polarised): from 29 s (16 atoms, 196 k-points, cell with vacuum) to 2.1 min (32 atoms, 112 k-points, cell with vacuum) on 16 vCPUs (AMD EPYC), summing to 4.3 min.", "Together these used 3.1 vCPU-hours.", "These runs were for 4 cuts of its faces together."]}}